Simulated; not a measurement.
{"formula": "SrCa2BiN", "space_group": "P4/mmm", "property": "point defect", "of": {"defect": "Bi vacancy"}, "method": {"name": "HSE06 supercell at one k-point, with the atoms held where r²SCAN+rVV10 left them after a search in PBEsol, and corrected for its size", "program": "VASP 6.6.1, with our DFT code for the band gap and the permittivities, our DFT code for the step to the valence-band top, and pydefect 0.10.1 for the correction", "known_error": "Seven anion vacancies' levels were 0.5 eV from measured ones on average. Any check of this hybrid's levels against measurement, here or in the notes, used r²SCAN's step from the supercell's highest filled level to the valence-band top. None was repeated with the hybrid's own step, which is used here. That step is calculated in our DFT code, and is taken to be the same in VASP."}, "notes": ["Charges from +3 to +1 were calculated, in a supercell of 50 atoms whose images lie 11.1 Å apart. There, at one mean-value k-point, away from Γ, VASP relaxed five defect structures with PBEsol, and then, with r²SCAN+rVV10, the best at each charge that the defect held. A relaxation stops, often at its first step in the second functional, once it is predicted to gain under 4 meV more in the first or 8 meV in the second, and that gain is counted. One that runs out of steps may have up to 50 meV left. The size correction (after Kumagai and Oba) uses a static permittivity of 24 to 31 by axis, from our DFT code's perturbation theory with r²SCAN. That functional gives this crystal a direct gap of only 0.51 eV, so the permittivity is a rough one, from a coarse k-mesh that avoids the points of high symmetry.", "A shallow level's depth isn't the hybrid's own, since the model takes its mass and permittivity from the study in r²SCAN.", "The remaining notes are on the crystal's structure and ground state.", "The ground state's two gaps alone don't show whether spin–orbit coupling has inverted the bands.", "Without spin–orbit coupling, the gap in r²SCAN+rVV10 of a compound of Pb, Bi or Po can be far wider than the real one, as it is in PbTe and Bi₂Te₃.", "With spin–orbit coupling a gap in r²SCAN+rVV10 is usually too narrow, unless the bands are inverted, so it needn't be nearer the real one than the gap without."], "caution": "Some of these results are doubtful; see the notes after them.", "values": {"host_band_gap_eV": 0.83, "stable_charges": [2, 1, 0], "further_charges_may_be_stable": true, "transition_levels": [{"charges": "+2/+1", "above_valence_band_eV": 0.09, "below_conduction_band_eV": 0.74}, {"charges": "+1/0", "above_valence_band_eV": 0.83, "below_conduction_band_eV": 0.0, "kind": "shallow donor"}]}, "structure": {"cell": {"a": 4.905, "c": 5.155}, "sites": [["Sr", "1a", 0, 0, 0], ["Ca", "2e", 0, 0.5, 0.5], ["Bi", "1c", 0.5, 0.5, 0], ["N", "1b", 0, 0, 0.5]], "relaxed_in": "r²SCAN+rVV10", "starting_structure": "a calculated one from the Alexandria database"}, "ground_state": {"method": "r²SCAN+rVV10", "program": "our DFT code", "energy_above_hull_meV_per_atom": 20, "magnetic_order": "none"}, "notes_on_the_results": {"notes": ["VASP then ran HSE06 on three of the defect's structures and on the perfect cell, with the atoms held. Those are the states that were stable in r²SCAN or might become so, and the hybrid hasn't tested any other charge. The valence-band top is the perfect cell's highest level, moved by HSE06's own step from its k-point to the true top, and the gap of 0.8 eV is HSE06's by our DFT code. These values leave out spin–orbit coupling, which narrows the ground state's gap by 0.30 eV. The step from the perfect cell's highest filled level to the valence-band top is 0.47 eV, by two HSE06 runs in our DFT code on r²SCAN+rVV10's structures: the perfect supercell at its one k-point, and the crystal's own cell on a k-mesh. Having only one k-point shifts that level, usually downwards through the exact exchange, and counting the step from it cancels that error.", "As the Fermi level rises through the gap, the defect's charge goes from +2 to +1, then 0. (+2/+1) lies 0.09 eV above the valence-band top and 0.74 eV below the conduction-band bottom. (+1/0) is shallow: no supercell had that charge, and a hydrogen-like model with a calculated band mass of 0.23 free-electron masses binds it by under 0.01 eV. No negative state was found to be stable in the gap.", "Counting from the valence-band top, the study from r²SCAN+rVV10's energies, in the same gap, has (+2/+1) at 0.12 eV; (+1/0) shallow, under 0.01 eV from the conduction-band bottom by a hydrogen-like model. Not all of that study's levels are settled.", "At a charge of +2, with one unpaired electron, its 4 nearest Sr (at first 3.47 Å away) move by under 0.05 Å on average, and its 8 nearest Ca (at first 3.56 Å away) move about 0.15 Å outwards. At a charge of +1, its 4 nearest Sr (at first 3.47 Å away) move about 0.05 Å inwards, and its 8 nearest Ca (at first 3.56 Å away) move about 0.1 Å outwards.", "No run was made at a charge of 0, so a deeper state there isn't ruled out. No run was made at a negative charge, since the search stops where PBEsol shows no level of the defect's own for more electrons, so such a state isn't ruled out. That near the valence-band top, and at so high a charge, (+2/+1) may not lie in the gap at all, given the error of the correction for the cell's size."]}, "run_times": {"this_property": ["Our DFT code, r²SCAN single point, 2 runs (5 atoms): 6 s (5×5×5 k-mesh) and 8 s (320 k-points) on 4 vCPUs (AMD EPYC).", "Our DFT code, r²SCAN single point with band energies, 2 runs (5 atoms, 192 k-points): 6 s (bands at 3 k-points) and 10 s (bands at 113 k-points) on 4 vCPUs (AMD EPYC).", "Our DFT code, HSE06 single point (5 atoms, 128 k-points): 16 s on 16 vCPUs (Intel Xeon).", "Our DFT code, r²SCAN single point with band energies (5 atoms, 216 k-points, bands at 4 k-points): 5 s on 4 vCPUs (Intel Xeon).", "Our DFT code, r²SCAN DFPT permittivity and Born charges with their ground state (5 atoms, 5×5×5 k-mesh): 3.0 min on 4 vCPUs (Intel Xeon).", "Our DFT code, r²SCAN DFPT Γ-point phonons with their ground state (5 atoms, 5×5×5 k-mesh): 9.0 min on 4 vCPUs (Intel Xeon).", "pydefect, finite-size charge corrections, 11 runs: 2 to 3 s each on 4 vCPUs, summing to 26 s.", "Our DFT code, HSE06 single point of the perfect supercell for the step to the valence-band top (50 atoms, 1 k-point): 81 s on 16 vCPUs (Intel Xeon).", "Our DFT code, HSE06 single point with band edges for the step to the valence-band top (5 atoms, 125 k-points): 34 s on 16 vCPUs (Intel Xeon).", "Its runs, timed or not, include those on the perfect crystal, and the semilocal search for the defect's structures."]}}